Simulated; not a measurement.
{"formula": "Sc6GaAs2Se3", "space_group": "C2/m", "property": "orbital make-up of the electronic states", "method": {"name": "r²SCAN, with Löwdin's projections of the states", "program": "our DFT code", "known_error": "In our tests on 61 crystals, our DFT code and VASP agreed within 0.05 eV on a centre and 1 point on a share nine times in ten, but another choice of orbitals often changes a share by 10 to 60% of itself, and typically moves a centre by 0.1 eV, or by 0.3 for an early metal's d and 0.7 for a metal's p."}, "notes": ["Our DFT code projects the states on free atoms' orbitals, made orthogonal by Löwdin's method, and our own script averages over energy, so counts and shares are approximate.", "A shell's centre is the mean energy of the middle 80% of its filled states, over all its element's atoms, and its marks are the means around their 10% and 90% points. Its count includes its share of the bonds, so a formally empty shell has one too.", "Energies are from the Fermi level, and states are counted down to −17 eV. A shell may have gaps between its marks, so its centre is a mean and needn't be a level. Weight in a distant band can pull a mark far out, and the centre too.", "Densities of states are of both spins, and are converged to about 5%, except beside narrow peaks and in dips. Those at the Fermi level are averaged over about 0.1 eV, so beside a steep edge they take in its tail.", "The rest of the states lies in shells that aren't named, such as most elements' outer s, or in no orbital, as between the atoms. Most metals' empty p shells aren't projected on, so their neighbours' counts and shares take in part of that weight.", "The d shell of Sc is wide enough to take in part of the neighbours' states, so its weight in the filled states and at the Fermi level can be too high.", "These states are calculated without spin–orbit coupling, which would split Se 4p."], "values": {"filled_shells": {"Sc 3d": {"electrons_per_atom": 1.8, "centre_eV": -2.87, "lower_mark_eV": null, "upper_mark_eV": -0.5}, "Ga 4s": {"electrons_per_atom": 1.3, "centre_eV": -6.26, "lower_mark_eV": -7.1, "upper_mark_eV": -4.4}, "Ga 4p": {"electrons_per_atom": 2.7, "centre_eV": -1.45, "lower_mark_eV": -4.7, "upper_mark_eV": -0.6}, "As 4s": {"electrons_per_atom": 1.6, "centre_eV": -11.49, "lower_mark_eV": -11.9, "upper_mark_eV": -10.5}, "As 4p": {"electrons_per_atom": 4.1, "centre_eV": -3.33, "lower_mark_eV": -5.1, "upper_mark_eV": -2.3}, "Se 4p": {"electrons_per_atom": 4.8, "centre_eV": -4.68, "lower_mark_eV": -5.9, "upper_mark_eV": -3.3}}, "states_at_the_fermi_level_per_eV_per_atom": 0.29, "mean_states_per_eV_per_atom_in_ranges_from_the_fermi_level": {"−1.5 to 0 eV": 0.36, "−0.3 to 0 eV": 0.25, "0 to 0.3 eV": 0.36, "0 to 1.5 eV": 0.69}, "shares_at_the_fermi_level_percent": {"Sc 3d": 78, "Ga 4p": 10, "Se 4p": 4, "As 4p": 3, "the rest": 5}, "states_at_the_fermi_level_per_eV_per_atom_of_its_element": {"Sc 3d": 0.46, "Ga 4s": 0.002, "Ga 4p": 0.34, "As 4s": 0.002, "As 4p": 0.052, "Se 4p": 0.05}}, "structure": {"cell": {"a": 16.97, "b": 3.837, "c": 7.833, "beta": 103.78}, "sites": [["Sc", "4i", 0.1623, 0, 0.0877], ["Sc", "4i", 0.1705, 0, 0.5758], ["Sc", "4i", 0.4988, 0, 0.7551], ["Ga", "2a", 0, 0, 0], ["As", "4i", 0.3335, 0, 0.6661], ["Se", "2c", 0, 0, 0.5], ["Se", "4i", 0.3314, 0, 0.1684]], "relaxed_in": "r²SCAN", "starting_structure": "a calculated one from the Alexandria database"}, "ground_state": {"method": "r²SCAN", "program": "our DFT code", "energy_above_hull_meV_per_atom": 34, "magnetic_order": "none"}, "notes_on_the_results": {"notes": ["Part of Sc 3d lies far down, among the s bands, which pull its lower mark down to −7.6 eV, so that isn't given as a value.", "Within 1.5 eV of the Fermi level the density of states, per eV and atom and averaged over about 0.1 eV, is highest (1.40) at the upper end of that range. Within 1.5 eV of the Fermi level it is lowest (0.14) at the lower end of that range."]}, "run_times": {"this_property": ["Our DFT code, r²SCAN single point with density of states (12 atoms, 500 k-points, 2,916-point k-mesh for the density of states): 75 s on 16 vCPUs (AMD EPYC)."]}}